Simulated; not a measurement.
{"formula": "Ca3Sb2Te2S4", "space_group": "R-3m", "property": "band gap under pressure", "method": {"name": "r²SCAN+rVV10, from cells of slightly less and more volume with the shape and atoms relaxed, at 0 K", "program": "dft", "known_error": "In our tests of r²SCAN on nine mostly stiff crystals without moments, the gap's dE/d ln V was on average 1.0 eV from the measured one and its dE/dP 7 meV per GPa, though a soft crystal's error per GPa can be many times that."}, "notes": ["Its molecules, chains or layers are only weakly bound to one another, so the modulus, and any slope per GPa, is rough.", "The slopes leave out spin–orbit coupling, which can change them.", "The remaining notes are on the crystal's structure and ground state.", "The gap in r²SCAN+rVV10 is typically 20 to 30% too narrow, by our tests.", "With spin–orbit coupling a gap in r²SCAN+rVV10 is usually too narrow, so it needn't be nearer the real one than the gap without."], "caution": "The crystal's structure or ground state is in some doubt; see the notes after the results.", "values": {"gap_slope_with_pressure_meV_per_GPa": -68.7, "gap_slope_with_log_volume_eV": 2.69, "least_direct_gap_slope_with_log_volume_eV": 2.69, "hydrostatic_bulk_modulus_GPa": 39.1}, "structure": {"cell": {"a": 4.083, "c": 60.004}, "sites": [["Ca", "3a", 0, 0, 0], ["Ca", "6c", 0, 0, 0.2794], ["Sb", "6c", 0, 0, 0.4433], ["Te", "6c", 0, 0, 0.1939], ["S", "6c", 0, 0, 0.0804], ["S", "6c", 0, 0, 0.3603]], "relaxed_in": "r²SCAN+rVV10", "starting_structure": "a calculated one, made by putting other elements into a structure from the Materials Project or the Crystallography Open Database and relaxing it with the learned potential PET-OMat"}, "ground_state": {"method": "r²SCAN+rVV10", "program": "dft", "energy_above_hull_meV_per_atom": 31, "band_gap_eV": 1.3, "band_gap_with_spin_orbit_eV": 1.01, "magnetic_order": "none"}, "notes_on_the_results": {"notes": ["With 2% less and more volume (steps of 0.02 in ln V), and the shape and atoms relaxed, the pressure changes by +0.87 and −0.69 GPa, which is a bulk modulus of 39.1 GPa. Each 1% of volume changes a by 0.22% and c by 0.57%.", "The r²SCAN+rVV10 gap changes by −52 meV when squeezed and by +55 meV when stretched, so dE/d ln V is 2.69 eV and dE/dP is −68.7 meV per GPa.", "The gap stays direct, so the least direct gap has nearly the same slope.", "The remaining notes are on the crystal's structure and ground state.", "The crystal's relaxation moved far from the starting structure."]}, "run_times": {"this_property": ["r²SCAN+rVV10 relaxation in a fixed cell, 7 runs (11 atoms, 169 k-points): from 8 s (4 steps) to 19 s (5 steps) on 16 vCPUs (AMD EPYC), summing to 84 s.", "r²SCAN+rVV10 single point with band energies, 3 runs (11 atoms, 49 k-points, bands at 19 k-points): 10 to 12 s each on 4 vCPUs (AMD EPYC), summing to 32 s.", "Together these used 25 vCPU-minutes."]}}